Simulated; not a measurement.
{"formula": "Sr2CuAu3Sn4", "space_group": "P-4m2", "property": "Mössbauer parameters", "of": {"nucleus": "119Sn"}, "method": {"name": "r²SCAN", "program": "dft", "known_error": "In our tests its isomer shifts missed 27 measured ones by 0.12 mm/s on average, and its splittings were typically a quarter off, and too large for tin(II)."}, "notes": ["The parameters are for atoms at rest. Velocities are for the γ ray of 23.87 keV. The splitting has the sign of eQVzz, for the excited level's tabulated quadrupole moment Q of −132 mb (Stone, IAEA, INDC(NDS)-0833, 2021). A site's number counts its element's sites in the structure's order.", "The isomer shift is against CaSnO₃ or SnO₂, from the density at the nucleus by a straight line that is fitted to the measured shifts of 27 sites. How well it ranks similar crystals hasn't been tested.", "Spin–orbit coupling is left out, which can move the gradients at and beside Au and Sn. In our tests it moved some heavy elements' by next to nothing, and Bi's in Bi₂Se₃ by over half.", "Where the asymmetry is near 1, the signs and Vzz's axis say little.", "The remaining notes are on the crystal's structure and ground state.", "r²SCAN puts grey tin, the reference for Sn, about 0.1 eV per atom too far below white tin, the metal (against the real difference in Mehl et al., arXiv:2010.07168). So a metal's formation energy can be about 0.1 eV too high for each Sn atom, as our fit to measured intermetallics also finds, with a wide scatter. That changes its energy above the hull only where elemental Sn is a competing phase."], "structure": {"cell": {"a": 4.635, "c": 11.397}, "sites": [["Sr", "2g", 0, 0.5, 0.2379], ["Cu", "1a", 0, 0, 0], ["Au", "1b", 0.5, 0.5, 0], ["Au", "2g", 0, 0.5, 0.642], ["Sn", "1c", 0.5, 0.5, 0.5], ["Sn", "1d", 0, 0, 0.5], ["Sn", "2g", 0, 0.5, 0.8779]], "relaxed_in": "r²SCAN", "starting_structure": "a calculated one from the Alexandria database"}, "values": {"sites": {"Sn1": {"isomer_shift_mm_per_s": 2.2, "quadrupole_splitting_mm_per_s": 0.87, "Vzz_1e21_V_per_m2": -10.5, "asymmetry": 0, "Vzz_axis": "along c"}, "Sn2": {"isomer_shift_mm_per_s": 2.2, "quadrupole_splitting_mm_per_s": 0.91, "Vzz_1e21_V_per_m2": -11.0, "asymmetry": 0, "Vzz_axis": "along c"}, "Sn3": {"isomer_shift_mm_per_s": 1.8, "quadrupole_splitting_mm_per_s": 0.27, "Vzz_1e21_V_per_m2": -2.87, "asymmetry": 0.88, "Vzz_axis": "at right angles to c"}}, "mean_isomer_shift_mm_per_s": 2.0}, "ground_state": {"method": "r²SCAN", "program": "dft", "energy_above_hull_meV_per_atom": 12, "magnetic_order": "none"}, "notes_on_the_results": {"notes": ["At Sn3, a coarser mesh of k-points changes the quadrupole splitting by 0.03 mm/s.", "By Löwdin's projections, Sn1's valence shell holds 1.54 s and 2.79 p electrons, of which the p orbital along the axis of Vzz holds 1.07 electrons, and the two across it 0.86 each on average; Sn2's valence shell holds 1.53 s and 2.79 p electrons, of which the p orbital along the axis of Vzz holds 1.07 electrons, and the two across it 0.86 each on average; Sn3's valence shell holds 1.45 s and 3.16 p electrons, of which the p orbital along the axis of Vzz holds 1.10 electrons, and the two across it 1.03 each on average. These counts move charge from anions to cations, so they compare only between sites with like neighbours, and to about 0.03 electron. In our tests such counts followed large changes of a gradient, but not always those of about 10%. In a few test crystals an s electron was worth about +3.6 mm/s of shift, and a p electron −0.4."]}, "run_times": {"this_property": ["r²SCAN single point with electric field gradients, 2 runs (10 atoms): 18 s (768 k-points) and 28 s (1,620 k-points) on 16 vCPUs (AMD EPYC).", "r²SCAN single point (10 atoms, 384 k-points): 43 s on 4 vCPUs (AMD EPYC).", "Together these used 15 vCPU-minutes."]}}